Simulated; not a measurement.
{"step": "Ru(dmpd)2* → Ru(dmpd)* + dmpd*", "covered_by": "dmpd*, 2 in the cell, or 1.3 a nm²", "abbreviations": {"dmpd": "2,4-dimethylpentadienyl, C7H11"}, "face": "Ru(0001)", "about": "Part of a network of reactions for the thermal atomic layer deposition of Ru on itself. The slab was cut from the crystal at rev-vdW-DF2's lattice (a = 2.711, c = 4.276 Å), and is 6.4 Å thick, with its lowest 50% of atoms held. In rev-vdW-DF2's tests of this slab with Cl, CO and an adatom, a finer k-mesh than the energies' moved an energy of adsorption by up to 0.01 eV (0.5%), a wider cell (where the site was the same) by 0.01 eV (0.6%), and more held layers by 0.07 eV (3.3%), where the percentages are of those energies' mean size.", "method": "Plane-wave PAW DFT in our DFT code. rev-vdW-DF2 made the structures and vibrations, from starts that learned potentials proposed, and r²SCAN+rVV10, optB88-vdW and RPBE are single points on those structures. optB88-vdW is close kin to rev-vdW-DF2, so their agreement shows little. RPBE has no dispersion, so it binds large fragments too weakly, to the slab and to each other. A star marks what is adsorbed. Energies are electronic, with no zero-point energy unless they say so. PET-MAD ran with D3 dispersion. The slab is Ru100, with its lowest 50 atoms held, in a cell of 1.59 nm² by 27.5 Å, with a dipole correction. Its k-mesh is 2×2 shifted for structures and 3×3 shifted for energies, which are extrapolated from a Gaussian smearing of 0.2 eV. Each energy had a search for lower electronic states. rev-vdW-DF2's also tested for a magnet, and the other methods have spin only where it found one. In a bond or a structure the slab's atoms are marked (s) and the layer's (l), and z is from the slab's highest atom under the layer alone. Atoms count as bonded within 1.22 times the sum of their covalent radii plus 0.1 Å, and hollows of different stacking aren't told apart. Wavenumbers are with the slab held still, so by the reduced mass the stretch of a bond to one of its atoms is too low, by up to about half where that atom is much the lighter. The layer is held still too, so the stretch of a heavy atom's bond to one of its light atoms can be several times too low. The layer's copies are spectators, and whatever the equation names is added to them. Every structure has that same count, which stay whole on the slab but are arranged anew, and its energy is taken against the layer alone, as its own search arranged it, which needn't be the lowest way. What is added can squeeze the spectators into the rest of a small cell, which can cost more than on a wide face at this coverage. Only a metal atom that is added, bare or in a complex, may bond to spectators, and not if one of its ligands is their like. Any other bond to one counts as another species, and so as another step. Whether such a layer would form, or last at a process's temperature, isn't tested here. Each reactant and product is at its lowest found, in a cell of its own with the whole layer. But Ru(dmpd)2* was sought by landing the free molecule, so a lower form may lie behind a barrier. A path may pass through such a form, and the values still count from the given one.", "the_layer_alone_in_rev-vdW-DF2": {"copies_by_their_bonds": {"C to 1 Ru (×3); C to 3 Ru (×2); H to 1 Ru": 2}}, "search": "The learned potential PET-MAD began 32 scans, tried tops in 80 further arrangements of the spectators, and refined the lowest. A further search put DFT's top on the clean face among the spectators. Another search began from a low pose of Ru(dmpd)2* that DFT had relaxed. DFT tried only the lowest few paths, and a lower one may exist. Moves between sites, of the spectators too, are taken to be faster than the step.", "known_errors": ["Against 15 barriers of small molecules on Ru, Rh, Ir and NiAl, derived from measurements (three are those of functionals that match molecular beams, one of them RPBE), the mean absolute error was 0.41 eV (46% of the mean size) in rev-vdW-DF2, 0.50 (55%) in r²SCAN+rVV10, 0.35 (39%) in optB88-vdW and 0.16 (18%) in RPBE. On average rev-vdW-DF2 put the 7 from the gas 0.56 eV (77%) too low, the 5 splittings on the surface 0.29 eV (31%) too low and the 3 recombinations 0.28 eV (22%) too high. In rev-vdW-DF2, 29 differences between them of over 0.2 eV (0.87 on average) were 58% off, and 86% had the right sign. So rev-vdW-DF2 missed our pass mark (0.2 eV and 25%, with differences under 50% off and 85% right in sign). RPBE met it. Trends between faces are barely tested. No measured case had a halogen, a precursor or a large ligand, or was on Mo or a silicide.", "In all 26 whole reactions that were checked against tabulated enthalpies (of metal halides, carbonyls and RuO₄), all four methods put the way from the gaseous precursor to the film too far uphill, by a mean 1.6 to 1.9 eV a molecule (47% to 57% of the mean size). Their spread doesn't show this error, and how it's shared among the steps is unknown.", "That check is of clean faces. Among spectators only two values were checked, water's binding among O on Ru and CO's barrier to burning among O on Rh (with 0.44 of a layer, against the measured 0.5), and the mean absolute error was 0.18 eV (20% of the mean size) in rev-vdW-DF2, 0.33 (37%) in r²SCAN+rVV10, 0.18 (21%) in optB88-vdW and 0.27 (30%) in RPBE. These are too few for a pass.", "A lower arrangement may exist. A fragment that is no step's reactant has seldom had such a start.", "Of 161 random states and tops on covered faces, a search twice as long from another seed found one lower by over 0.1 eV for 29 (18%), by 1.12 eV at most, and only a higher one for 25. It found one for 1 of the 2 that had none.", "In 14 random cases with no spin in the narrower cells, VASP's r²SCAN+rVV10 gave the saddles' heights over their two ends within 0.008 eV of this program's on average (1.0% of their mean size), and 0.04 eV at worst."], "outcome": "The top is a saddle that was converged on DFT's forces, with a negative curvature along its mode. DFT relaxations from its two sides gave the structures before and after it. Those could stop at 0.05 eV/Å, so either may be a shelf and no true minimum. The saddle's mode hardly changes the reacting Ru–C distance, so it's mainly another motion, such as a turn, a slide or an approach to the slab.", "top_above_the_reactants_eV": {"covered": {"rev-vdW-DF2": 1.11, "r²SCAN+rVV10": 1.16, "optB88-vdW": 1.15, "RPBE": 1.45, "range": "0.34 eV, 28% of their mean size (0.05 eV without RPBE)"}}, "top_above_the_free_molecule_eV": {"covered": {"rev-vdW-DF2": 0.12, "r²SCAN+rVV10": -0.2, "optB88-vdW": -0.03, "RPBE": 3.17, "range": "3.37 eV, 383% of their mean size (0.32 eV without RPBE)", "signs": "differ"}}, "rates": {"about": "By transition-state theory, at kT/h over the highest in free energy of the top and the two sides, with no tunnelling, diffusion or count of equivalent paths. Where two fragments meet, a constant is per site, and is to be multiplied by both coverages. The adsorbate's atoms vibrate harmonically on a rigid slab, with imaginary modes and those under 50 cm⁻¹ raised to that, which understates the entropy of what is loosely bound. They leave out the layer's own vibrations and the entropy of its arrangements. The products apart have no energy here, so no rise to them is counted.", "°C": [200, 300, 400], "forward": {"rev-vdW-DF2_zero_point_change_to_the_top_eV": -0.13, "rev-vdW-DF2_prefactor_over_the_top_at_300_°C_per_s": "9.0e+12", "log10_rate_constant_per_s": {"rev-vdW-DF2": [2.5, 4.3, 5.7], "r²SCAN+rVV10": [2.0, 3.9, 5.3], "optB88-vdW": [2.0, 4.0, 5.3], "RPBE": [-1.2, 1.3, 3.1], "range": [3.7, 3.0, 2.6], "range_without_RPBE": [0.5, 0.4, 0.4]}}, "from_the_gas": {"about": "Of an ideal gas that is trapped at every collision, and then either leaves or takes this step, on 15 sites a nm². It assumes a free way to where the path begins, which may be a ready hole in the layer, so the real chance may be orders of magnitude lower.", "collisions_per_site_and_s_at_10_Pa": [4700.0, 4300.0, 4000.0], "log10_chance_per_collision_if_the_way_in_is_free": {"rev-vdW-DF2": [-4.6, -4.6, -4.6], "r²SCAN+rVV10": [-1.2, -1.8, -2.2], "optB88-vdW": [-2.9, -3.3, -3.5], "RPBE": [-37.0, -31.4, -27.4], "range": [35.8, 29.6, 25.2], "range_without_RPBE": [3.4, 2.8, 2.4]}}}, "in_rev-vdW-DF2": {"apart": {"Ru(dmpd)2*": "C to 1 Ru; C to 3 Ru"}, "along_the_path": {"before": {"eV_against_the_top_on_the_structures_mesh": -1.11, "parting_Ru1–C20_Å": 2.18, "bonded": "C to 1 Ru; C to 3 Ru"}, "top": {"eV_against_the_top_on_the_structures_mesh": 0.0, "parting_Ru1–C20_Å": 2.28, "bonded": "C to 1 Ru (×2); H to 1 Ru (×2); C to 3 Ru"}, "after": {"eV_against_the_top_on_the_structures_mesh": -1.19, "parting_Ru1–C20_Å": 4.16, "bonded": "Ru to 2 Ru; C to 1 Ru (×2); C to 2 Ru; H to 1 Ru"}}, "at_the_top": {"bonds_to_the_slab_Å": {"C20–Ru(s)": [2.22], "H21–Ru(s)": [1.98], "C30–Ru(s)": [2.23], "C31–Ru(s)": [2.19, 2.27, 2.35], "H33–Ru(s)": [1.95]}, "own_bonds_Å": {"Ru1–C2": 2.11, "Ru1–C5": 2.19, "C2–C5": 1.44, "C5–C6": 1.5, "Ru1–C10": 2.22, "C5–C10": 1.42, "Ru1–C12": 2.15, "C10–C12": 1.44, "Ru1–C13": 2.12, "C12–C13": 1.44, "C12–C16": 1.5, "Ru1–C20": 2.28, "Ru1–H21": 1.96, "C20–H21": 1.19, "C20–C23": 1.44, "C23–C24": 1.51, "C23–C28": 1.4, "C28–C30": 1.43, "C30–C31": 1.47, "C31–H32": 1.18, "C31–H33": 1.16, "C30–C34": 1.52}, "bader_charge_e": -0.44, "bader_charges_e": {"Ru1": 0.55, "C2": -0.09, "C5": -0.06, "C6": 0.03, "C10": -0.1, "C12": -0.07, "C13": -0.1, "C16": 0.03, "C20": -0.33, "C23": -0.02, "C24": 0.02, "C28": -0.04, "C30": -0.07, "C31": -0.33, "C34": 0.0}, "work_function_eV": {"the_layer_alone": 3.85, "with_it": 3.49}, "wavenumbers_cm-1": "142i 41 51 60 67 89 104 112 126 156 164 171 177 193 209 215 227 239 253 274 286 313 343 370 376 392 401 424 435 451 456 470 494 503 531 581 587 667 693 762 779 788 797 822 845 857 885 893 906 928 965 968 972 975 986 991 999 1003 1007 1010 1028 1048 1081 1123 1166 1176 1201 1273 1273 1320 1337 1341 1345 1349 1352 1360 1368 1381 1415 1420 1425 1430 1433 1434 1445 1447 1472 1478 1483 1945 2059 2331 2749 2880 2908 2915 2925 2973 2982 2987 2993 2995 2997 3019 3026 3031 3040 3051 3055 3062 3083", "to_the_nearest_spectators_Å": ["H22–H(l) 1.90", "H17–H(l) 2.08"]}}, "notes": ["The clean face's top is no saddle.", "The two faces' tops are bound in unlike ways, so their difference includes a change of path.", "In RPBE the reactant lies above the free molecule at this structure, so barriers and rates from that state mean little there."], "doubts": ["The barrier to getting through the layer from the gas has no estimate here, and may be what limits this step."], "run_times": ["a search for a fragment's layers with the learned potential PET-MAD (244 atoms): 5,777 s on 16 vCPUs (AMD EPYC).", "anneals by molecular dynamics, and relaxations with a learned potential, and not DFT (136 atoms): 109 s on one shared H100.", "relaxations with a learned potential, and not DFT (136 atoms): 1 s on one shared H100.", "rev-vdW-DF2 relaxation of a slab in our DFT code, 4 runs (136 atoms): 282 to 364 s each on 16 vCPUs (AMD EPYC).", "rev-vdW-DF2 single point on a slab in our DFT code, with a search for lower electronic states, 2 runs (136 atoms): 88 to 847 s each on 16 vCPUs (AMD EPYC).", "a search for a fragment's poses with the learned potential PET-MAD (137 atoms): 585 s on 16 vCPUs (AMD EPYC).", "a search for a step's saddles with the learned potential PET-MAD, 4 runs (137 to 173 atoms): 2,188 to 7,245 s each on 16 vCPUs (AMD EPYC, Intel Xeon).", "a search for a fragment's poses among spectators with the learned potential PET-MAD (173 atoms): 1,293 s on 16 vCPUs (Intel Xeon).", "rev-vdW-DF2 search for a saddle and its ends in our DFT code, with the learned potential PET-MAD choosing the steps, 3 runs (173 atoms): 5,191 to 14,991 s each on 16 vCPUs (AMD EPYC, Intel Xeon).", "r²SCAN+rVV10 single point on a slab in our DFT code, with a search for lower electronic states, 2 runs (136 to 173 atoms): 469 to 525 s each on 16 vCPUs (AMD EPYC).", "optB88-vdW single point on a slab in our DFT code, with a search for lower electronic states, 2 runs (136 to 173 atoms): 137 to 405 s each on 16 vCPUs (AMD EPYC, Intel Xeon).", "RPBE single point on a slab in our DFT code, with a search for lower electronic states, 2 runs (136 to 173 atoms): 97 to 243 s each on 16 vCPUs (AMD EPYC, Intel Xeon).", "rev-vdW-DF2 relaxation of a held top in our DFT code, with the learned potential PET-MAD choosing the steps, 2 runs (173 atoms): 1,042 to 1,328 s each on 16 vCPUs (Intel Xeon).", "a run of our DFT code that needed more memory (173 atoms): 592 s on 16 vCPUs (Intel Xeon).", "rev-vdW-DF2 single point on a slab in our DFT code, with a search for lower electronic states (173 atoms): 497 s on 32 vCPUs (AMD EPYC).", "rev-vdW-DF2 force constants of an adsorbate by finite differences in our DFT code, 7 runs (173 atoms): 1,391 to 2,972 s each on 16 vCPUs (AMD EPYC, Intel Xeon)."]}